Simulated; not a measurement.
{"formula": "BaSr2Pt9", "space_group": "R-3m", "property": "Bader charges", "method": {"name": "r²SCAN, with Bader's analysis of the density", "program": "our DFT code", "known_error": "In our tests on over 100 crystals, our DFT code's and VASP's mean charges of an element differed by 0.01 e in the median, and by about 0.3 e at most, in perchlorates, where our DFT code's match a calculation with all the electrons."}, "notes": ["Sites are numbered by element in the order of the structure's list, and are given only where an element's atoms differ by 0.05 e or more.", "A Bader charge is not an oxidation state: in a salt it's usually smaller, and in an alloy it also counts how the atoms share the space.", "Our own script averages the atoms' charges, and gives any maximum of the density on a bond between two like atoms of a non-metal or metalloid to those atoms.", "Electrons between the atoms, as in an electride, count as an atom's unless the density has a maximum there.", "The values leave out spin–orbit coupling."], "structure": {"cell": {"a": 5.539, "c": 26.549}, "sites": [["Ba", "3a", 0, 0, 0], ["Sr", "6c", 0, 0, 0.1409], ["Pt", "3b", 0, 0, 0.5], ["Pt", "6c", 0, 0, 0.3314], ["Pt", "18h", 0.166, 0.834, 0.25]], "relaxed_in": "r²SCAN", "starting_structure": "a calculated one from the Alexandria database"}, "values": {"mean_charges_e": {"Ba": 1.33, "Sr": 1.4, "Pt": -0.46}, "charges_of_unlike_sites_e": {"Pt1": -0.59, "Pt2": -0.31, "Pt3": -0.49}, "mean_basin_volumes_Å3": {"Ba": 22.0, "Sr": 16.6, "Pt": 20.0}}, "ground_state": {"method": "r²SCAN", "program": "our DFT code", "energy_above_hull_meV_per_atom": 0, "magnetic_order": "none"}, "run_times": {"this_property": ["Our DFT code, r²SCAN single point with Bader charges (12 atoms, 392 k-points): 36 s on 4 vCPUs (AMD EPYC)."]}}